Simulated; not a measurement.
{"formula": "CsErCdTe3", "space_group": "Cmcm", "property": "point defect", "of": {"defect": "Er on Cd's site"}, "method": {"name": "HSE06 supercell at one k-point, with the atoms held where r²SCAN+rVV10 left them after a search in PBEsol, and corrected for its size, with the 4f electrons of Er held in the core, as many as Er³⁺ has", "program": "VASP 6.6.1, with our DFT code for the band gap and the permittivities, and pydefect 0.10.1 for the correction", "known_error": "This sort of defect wasn't checked systematically, but donors' levels deeper than 0.1 eV were 0.3 eV from measured ones on average, and anion vacancies' 0.5 eV; any level at which the 4f shell of Er gains or loses an electron is missing, and so is any charge that needs one."}, "notes": ["Charges from +1 to −1 were calculated, in a supercell of 48 atoms whose images lie 10.7 Å apart. There, at one mean-value k-point, away from Γ, VASP relaxed eleven defect structures with PBEsol, and then, with r²SCAN+rVV10, the best at each charge that the defect held. A relaxation stops, often at its first step in the second functional, once it is predicted to gain under 4 meV more in the first or 8 meV in the second, and that gain is counted. One that runs out of steps may have up to 50 meV left. The size correction (after Kumagai and Oba) uses a static permittivity of 7.3 to 14.3 by axis.", "Only the nearest neighbours are listed, so longer bonds may be left out.", "The remaining notes are on the crystal's structure and ground state.", "Er is calculated as trivalent, with its 4f electrons held in the core, so their moment and levels are left out. Its PAW file is pslibrary's, regenerated with an added f projector that was set by agreement with VASP.", "The gap in r²SCAN+rVV10 is typically 20 to 30% too narrow, by our tests.", "With spin–orbit coupling a gap in r²SCAN+rVV10 is usually too narrow, so it needn't be nearer the real one than the gap without.", "The ground state's values with spin–orbit coupling are our DFT code's without it, plus the changes that VASP finds in r²SCAN, since our DFT code can't add it with our PAW files that hold 4f electrons in the core."], "caution": "Some of these results are doubtful; see the notes after them.", "values": {"host_band_gap_eV": 2.2, "stable_charges": [1, 0], "further_charges_may_be_stable": true, "transition_levels": [{"charges": "+1/0", "above_valence_band_eV": null, "below_conduction_band_eV": null}]}, "structure": {"cell": {"a": 4.465, "b": 16.732, "c": 11.707}, "sites": [["Cs", "4c", 0, 0.2511, 0.25], ["Er", "4a", 0, 0, 0], ["Cd", "4c", 0, 0.5416, 0.25], ["Te", "4c", 0, 0.9362, 0.25], ["Te", "8f", 0, 0.3762, 0.5435]], "relaxed_in": "r²SCAN+rVV10", "starting_structure": "a measured one from the Crystallography Open Database"}, "ground_state": {"method": "r²SCAN+rVV10", "program": "our DFT code", "energy_above_hull_meV_per_atom": 0, "magnetic_order_without_4f_moments": "none"}, "notes_on_the_results": {"notes": ["VASP then ran HSE06 on four of the defect's structures and on the perfect cell, with the atoms held. Those are the states that were stable in r²SCAN or might become so, and the hybrid hasn't tested any other charge. The valence-band top is the perfect cell's highest level, moved by r²SCAN's step from its k-point to the true top, and the gap of 2.2 eV is HSE06's by our DFT code. These values leave out spin–orbit coupling, which narrows the ground state's gap by 0.26 eV. The 4f electrons of Er are held in the core, so any band edge, level or trapping that they would bring is left out.", "As the Fermi level rises through the gap, the defect's charge goes from +1 to 0. (+1/0) isn't settled: at a charge of 0, the study in r²SCAN, with self-interaction taken out, traps its electron, and the hybrid binds it less than that study does, and by under 0.6 eV if at all, on a structure from that study. Whatever that state's energy, the charges +1 and −1 cross 2.12 eV above the valence-band top and 0.08 eV below the conduction-band bottom, so the donor level is at least that deep. It isn't known whether the defect can turn negative.", "Counting from the valence-band top, the study from r²SCAN+rVV10's energies, in the same gap, has (+1/0) at 1.73 eV. That study's energy at a charge of 0 isn't plain r²SCAN's, whose self-interaction tends to spread a carrier. The trapped electron's energy is taken from its orbital, as calculated in the same structure without that carrier. Not all of that study's levels are settled.", "At a charge of +1, it has 4 Te at 2.87 Å, where Cd had 4 Te at 2.78 to 2.85 Å, and lies 0.3 Å off the site.", "With self-interaction taken out, the study in r²SCAN traps an electron 0.47 eV from the conduction-band bottom, at a charge of 0. Methods can differ by half an eV or more on such a carrier, even on one structure.", "These further numbers aren't settled. A state at a charge of 0 isn't counted, since a carrier is bound less than in r²SCAN with its self-interaction taken out. If it is counted, then by HSE06's own states, at +1, 0 and −1, (+1/0) lies 0.29 eV below the conduction-band bottom.", "No starting structure put a second electron into the first one's distortion, so a state with two may lie lower than any here, which would deepen its level or add one.", "The remaining notes are on the crystal's structure and ground state.", "The ground state's band edges weren't searched for again with spin–orbit coupling, so its gap with that may be too wide."]}, "run_times": {"this_property": ["Our DFT code, r²SCAN single point, 2 runs (12 atoms): 7 s (24 k-points) and 13 s (120 k-points) on 4 vCPUs (AMD EPYC).", "Our DFT code, r²SCAN single point with band energies (12 atoms, 24 k-points, bands at 48 k-points): 9 s on 16 vCPUs (AMD EPYC).", "Our DFT code, r²SCAN single point with band energies, 2 runs (12 atoms): 7 s (24 k-points, bands at 8 k-points) and 11 s (81 k-points, bands at 4 k-points) on 4 vCPUs (AMD EPYC).", "Our DFT code, HSE06 single point with band energies (12 atoms, 24 k-points, bands at 1 k-point): 2.1 min on 16 vCPUs (Intel Xeon).", "Our DFT code, r²SCAN DFPT Γ-point phonons, permittivity and Born charges with their ground state (12 atoms, 48 k-points, 256-point k-mesh for the field's response in a reduced basis): 13 min on 16 vCPUs (Intel Xeon).", "pydefect, finite-size charge corrections, 18 runs: 2 to 3 s each on 4 vCPUs (AMD EPYC), summing to 47 s.", "Its runs, timed or not, include those on the perfect crystal, and the semilocal search for the defect's structures."]}}